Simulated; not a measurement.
{"formula": "HfTiCAs", "space_group": "P-3m1", "property": "plasma frequency and Fermi velocity", "method": {"name": "r²SCAN", "program": "The DFT code and BoltzTraP2 26.3.1", "known_error": "In our tests on 28 metals, its plasma frequencies missed the measured ones by 13% in the median and were mostly too high, most of all in the magnets Fe and FeSn, at 1.7 and 2.6 times the measured."}, "notes": ["BoltzTraP2 interpolated the bands from 216 irreducible k-points. The sums over the Fermi surface are at 300 K, without spin–orbit coupling. The plasma frequency is Drude's, unscreened. All electrons are taken to have one mean free path λ, which isn't calculated. Correlations that make electrons heavier are left out."], "values": {"plasma_frequency_eV": 4.02, "rms_fermi_velocity_1e5_m_per_s": 3.76, "resistivity_times_mean_free_path_1e-16_ohm_m2": 12.2, "lowest_plasma_frequency_eV": 2.58, "highest_plasma_frequency_eV": 4.58, "resistivity_times_mean_free_path_along_best_axis_1e-16_ohm_m2": 9.56, "resistivity_times_mean_free_path_along_worst_axis_1e-16_ohm_m2": 26.6}, "structure": {"cell": {"a": 3.343, "c": 12.046}, "sites": [["Hf", "2d", "1/3", "2/3", 0.1041], ["Ti", "2d", "1/3", "2/3", 0.407], ["C", "1a", 0, 0, 0], ["C", "1b", 0, 0, 0.5], ["As", "2d", "1/3", "2/3", 0.7367]], "relaxed_in": "r²SCAN", "starting_structure": "a calculated one from the Open Quantum Materials Database"}, "ground_state": {"method": "r²SCAN", "program": "dft", "energy_above_hull_meV_per_atom": 45, "magnetic_order": "none"}, "notes_on_the_results": {"notes": ["The plasma frequency is 4.58 eV in the ab plane and 2.58 along c, with a root mean square of 4.02. On their own k-mesh, these sums have 0.64 states per eV and atom at the Fermi level.", "The resistivity times λ is 9.56 × 10⁻¹⁶ Ω m² in the ab plane and 26.6 along c, with a harmonic mean of 12.2."]}, "run_times": {"this_property": ["r²SCAN single point with band energies (8 atoms, 576 k-points, bands at 88 k-points): 23 s on 4 vCPUs (Intel Xeon).", "r²SCAN single point with band energies, 2 runs (8 atoms, 576 k-points): 13 s (bands at 216 k-points) and 15 s (bands at 320 k-points) on 16 vCPUs (Intel Xeon).", "BoltzTraP2, band interpolation and Boltzmann transport, 2 runs (8 atoms): 4 s (6 bands, 88 irreducible k-points) and 4 s (7 bands, 216 irreducible k-points) on 4 vCPUs (Intel Xeon).", "Together these used 9.5 vCPU-minutes."]}}